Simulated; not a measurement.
{"property": "capture of carriers at a defect's level", "host": "rock-salt MgO", "formula": "MgO", "space_group": "Fm-3m", "defect": "Co on a site of Mg", "symbol": "Co_Mg", "level": "(0/-1)", "series": ["Capture at the levels of Co_Mg in rock-salt MgO", "Capture at the (0/-1) level of Co_Mg in rock-salt MgO, alone and with a neighbouring defect", "Capture at the (0/-1) level of defects on a site of Mg in rock-salt MgO", "Capture at the (0/-1) level of Co on a cation's site, in several hosts"], "method": "Every value is calculated by DFT, and not measured, in our plane-wave PAW DFT code. Each is under its method's name: the screened hybrid HSE06; DD-r²SCAN, which is r²SCAN with a share of 1/ε∞ = 0.333 of unscreened exact exchange; the middle-range hybrid HISS; or plain r²SCAN, whose gap is too narrow. The cell has 160 sites, on r²SCAN's lattice, with one mean-value k-point and smooth cutoffs centred on 510 eV (HSE06 and HISS) and 540 eV (DD-r²SCAN and r²SCAN). Each charge's start came from a search of many sites, shapes and spins in r²SCAN and HSE06. HSE06 relaxed those starts. To find two states that a downhill path joins, one charge's structure is then given the other charge and relaxed. Each method relaxed both states at those spins, and followed each along the line through the minima, with closed shells kept unpolarised. Lower electronic states were searched for at both minima's structures, and not at the other points. The points take a looser SCF tolerance than the default, which moved a test's energy by under 0.2 meV. Where the carrier leaves its orbital on the defect, the difference of the two curves is extended as a straight line. Levels have Kumagai and Oba's correction (Phys. Rev. B 89, 195205), and count from that method's own band edges. The ions beyond the cell are added, as a second vibration that a point charge displaces, to the relaxation energies, Huang–Rhys factors, light, barriers and cross-sections. Cross-sections follow Alkauskas, Yan and Van de Walle (Phys. Rev. B 90, 075202), on each method's anharmonic curves. All take HSE06's electron–phonon coupling with the bands within 26 meV of the edge, uncorrected for the cell's charge, and a point charge's Sommerfeld factor at HSE06's harmonic mean mass. That analysis is by our own code. There is no spin–orbit coupling, dispersion term, vibrational entropy or narrowing of the gap by vibrations.", "lab_check": {"result": "This kind missed most of the marks that were set before it was compared with measurements. Only its levels passed. The figures are HSE06's, mostly for Si, Ge and GaN, and no gate oxide or silicon nitride was checked.", "levels": "Passed in HSE06 and DD-r²SCAN, and missed in the other two. 55 of 57 were found, and missed by 0.13 eV on average (10% of the gap), and by up to 0.67. DD-r²SCAN's missed by 0.13, HISS's by 0.18 and r²SCAN's by 0.28. Differences within a host missed by 0.14 eV, which is 90% of their mean size, though those over 0.2 eV had the right sign in 93% of pairs. The only three in oxides (Ga₂O₃ and ZnO) were all about 0.4 eV too shallow (34 to 71% of their depth). HSE06's gaps of GaN and AlN are 8% too narrow, and the other hybrids' 5 to 16% too wide. Oxides' gaps may be further off.", "relaxation_energies": "Missed. 20 were too large by 0.17 eV on average (53% of the measured mean), as an offset and not a factor, and the other hybrids' were larger still. In GaN about 0.07 eV of that comes from how the measured ones are defined. Changes within a host were good to 28%, and those over 0.1 eV had the right sign in 96% of pairs. Ten phonon energies were 37% too low, largely as they leave out the ions beyond the cell.", "light": "Missed. All 16 energies were too low, by 0.45 eV on average (17%; DD-r²SCAN's missed by 12% and HISS's by 11%) and by up to 1.3 in ZnO, though changes over 0.2 eV within a host all had the right sign. Ten widths in GaN were within 11% on average, but their order was unreliable.", "cross_sections": "Missed badly. 30 of 44 got a value. The 16 that release under three times their relaxation energy were off by a median factor of 10, and by up to 10⁵. The other 14 were off by a median factor of about 6,000, and by up to 10¹⁰ or more, nearly all too low, as were all 7 at attractive centres.", "barriers": "Missed. The cross-sections' own had a value for only 11, which missed by 0.02 eV on average, or as much as their size. Of the 16 classical barriers on the curves, 8 were under 0.1 eV, and the rest were 0.12 to 2.3 eV. So a high barrier or a small cross-section here doesn't show that the real capture is slow."}, "known_error": "A random sample, of 69 levels of 25 defects, was repeated in HSE06 in a cell about twice as large, at one k-point. In gaps over 2 eV the levels moved by 0.3% of the gap on average, the relaxation energies by 1.5% of their mean and the barriers by 5% of theirs. In narrower gaps those were 1.3%, 7% and 27%, the last mostly in a few cases. Cross-sections typically moved under twofold, but at worst by over 10⁵ (in Ge). By the later, fuller set of those repeats, about one in nine distances between the minima, and one in seven Huang–Rhys factors, moved by 10% or more. Searching 26 crossings in all coordinates changed their barriers by about 20% of their mean, and lowered 5 by over 0.1 eV. In a small cell, VASP's HSE06 repeated 172 sums of the two relaxation energies to 0.3% of their mean in the wider gaps, and to 0.5% in the narrower. In one more it ended in another electronic state, and was 55% higher. A barrier that rests on an extended curve is rough. Searching 47 defects again, with three times the random moves, found a state that was over 0.1 eV lower at 5 of their 154 stable charges (3%), all in oxides.", "definitions": "Q is the mass-weighted distance along the straight line from the higher charge's minimum (x = 0) to the lower's (x = 1). A charge's relaxation energy is its energy at the other's structure above its own minimum. Its phonon energy is from the cell's curvature along Q about that minimum, and its Huang–Rhys factor counts the phonons in its relaxation. A barrier on the curves is the least classical energy at which the two states meet, with the carrier at its band's edge. Tunnelling or a crossing off the line can make a real activation energy far lower, and a repulsive centre's field adds to it. Marcus's is (released − λ)²/4λ, for the mean relaxation energy λ, where the two are within twofold. A capture is inverted if it releases more than the final charge's relaxation energy. Light's energies are vertical ones, between the level and that band's edge. They're given where they lie in the gap and both charges keep the carrier on the defect, and don't show that it glows. A width is at half height, for a Gaussian. It takes one vibration along the line for all those in the cell, and so is narrower than they would give wherever soft and stiff ones both take part. A cross-section is for direct capture by many phonons alone, into one final structure, and is the coefficient over √(3kT/m), with the density-of-states mass. It leaves out capture through excited or hydrogen-like states, other vibrations, Auger capture and light, so a real one can be far larger. The carrier is taken to be in its band, though many oxides trap holes by themselves. A host's atom between the sites, with an empty site beside it, has sometimes just swung aside by about 1 Å, with its bonds whole. A small v is a vacancy.", "band_gap_eV": {"HSE06": 6.54, "DD-r²SCAN": 8.62, "HISS": 7.81, "r²SCAN": 5.69}, "level_above_valence_band_eV": {"HSE06": 5.07, "DD-r²SCAN": 6.5, "HISS": 5.71, "r²SCAN": 4.08}, "distance_between_the_minima_u½Å": {"HSE06": 1.14, "DD-r²SCAN": 1.15, "HISS": 1.15, "r²SCAN": 1.11}, "longest_move_of_an_atom_Å": {"HSE06": 0.09, "DD-r²SCAN": 0.09, "HISS": 0.09, "r²SCAN": 0.09}, "part_of_each_relaxation_energy_from_ions_beyond_the_cell_eV": 0.42, "states": [{"charge": 0, "net_spin_μB": 3, "structure_in_HSE06": "One Co lies on a 6-fold site of Mg, with 6 O at 2.12 Å.", "relaxation_energy_eV": {"HSE06": 1.22, "DD-r²SCAN": 1.28, "HISS": 1.29, "r²SCAN": 1.17}, "phonon_energy_meV": {"HSE06": 72, "DD-r²SCAN": 74, "HISS": 74, "r²SCAN": 72}, "Huang_Rhys_factor": {"HSE06": 16.0, "DD-r²SCAN": 16.0, "HISS": 16.0, "r²SCAN": 15.0}}, {"charge": -1, "net_spin_μB": 2, "structure_in_HSE06": "One Co lies on a 6-fold site of Mg, with 6 O at 2.21 Å.", "relaxation_energy_eV": {"HSE06": 1.21, "DD-r²SCAN": 1.27, "HISS": 1.28, "r²SCAN": 1.16}, "phonon_energy_meV": {"HSE06": 72, "DD-r²SCAN": 73, "HISS": 74, "r²SCAN": 71}, "Huang_Rhys_factor": {"HSE06": 16.0, "DD-r²SCAN": 16.0, "HISS": 16.0, "r²SCAN": 15.0}}], "electron_capture": {"reaction": "Co_Mg(0) + e⁻ → Co_Mg(-1)", "centre": "neutral", "energy_released_eV": {"HSE06": 1.47, "DD-r²SCAN": 2.12, "HISS": 2.1, "r²SCAN": 1.61}, "barrier_on_the_curves_eV": {"HSE06": 0.01, "r²SCAN": 0.05}, "Marcus's_barrier_eV": {"HSE06": 0.01, "DD-r²SCAN": 0.14, "HISS": 0.13, "r²SCAN": 0.04}, "emitted_light_eV": {"HSE06": 0.26, "DD-r²SCAN": 0.85, "HISS": 0.82, "r²SCAN": 0.45}, "absorbed_light_that_frees_the_carrier_eV": {"HSE06": 2.69, "DD-r²SCAN": 3.41, "HISS": 3.39, "r²SCAN": 2.78}, "doubts_on_the_cross_section": "The coupling along the line is very weak, as it is where symmetry forbids it, so other vibrations, or a band just past the edge, may carry the capture. The coupling is that of one of several orbitals of nearly the same energy, so the carrier's own may differ.", "direct_multiphonon_cross_section_at_300_K_cm²": {"HSE06": 1.2e-19, "DD-r²SCAN": 1.1e-20, "HISS": 1.4e-20, "r²SCAN": 6.5e-20}, "its_range_among_the_hybrids_in_decades": 1.0, "in_HSE06": {"coupling_eV_per_u½Å": 0.0003, "coupling_taken_at": "Co_Mg(-1)", "Sommerfeld_factor_at_300_K": 1.0, "coefficient_at_300_K_cm³_per_s": 2.3e-12, "cross_section_cm²": {"150 K": 1.7e-19, "450 K": 9.4e-20}, "its_activation_energy_near_300_K_eV": -0.01}}, "hole_capture": {"reaction": "Co_Mg(-1) + h⁺ → Co_Mg(0)", "centre": "attractive", "energy_released_eV": {"HSE06": 5.07, "DD-r²SCAN": 6.5, "HISS": 5.71, "r²SCAN": 4.08}, "barrier_on_the_curves_eV": {"HSE06": "over 2.5", "DD-r²SCAN": "over 2.5", "HISS": "over 2.5"}, "Marcus's_barrier_eV": {"HSE06": "over 2.5", "DD-r²SCAN": "over 2.5", "HISS": "over 2.5", "r²SCAN": 1.82}, "emitted_light_eV": {"HSE06": 3.85, "DD-r²SCAN": 5.22, "HISS": 4.42, "r²SCAN": 2.91}, "its_width_at_0_K_eV": {"HSE06": 0.72, "DD-r²SCAN": 0.75, "HISS": 0.75, "r²SCAN": 0.71}, "absorbed_light_that_frees_the_carrier_eV": {"HSE06": 6.28, "DD-r²SCAN": 7.77, "HISS": 6.99, "r²SCAN": 5.24}, "doubts_on_the_cross_section": "In HSE06 the capture releases over three times its relaxation energy, where one vibration gives far too little, and other routes usually take over. The coupling along the line is very weak, as it is where symmetry forbids it, so other vibrations, or a band just past the edge, may carry the capture. An attractive centre often captures much faster through its hydrogen-like states.", "direct_multiphonon_cross_section_at_300_K_cm²": {"HSE06": "under 1e-24", "DD-r²SCAN": "under 1e-24", "HISS": "under 1e-24", "r²SCAN": "under 1e-24"}, "in_HSE06": {"coupling_eV_per_u½Å": 0.0, "coupling_taken_at": "Co_Mg(0)", "Sommerfeld_factor_at_300_K": 15.0}}, "agreement_between_methods": {"the_level_lies": {"in the gap's upper half": "HSE06, DD-r²SCAN, HISS and r²SCAN"}, "the_lower_barrier_on_the_curves_is": {"the electron's": "HSE06, DD-r²SCAN, HISS and r²SCAN"}, "the_electron's_capture_is": {"inverted": "HSE06, DD-r²SCAN, HISS and r²SCAN"}, "the_hole's_capture_is": {"inverted": "HSE06, DD-r²SCAN, HISS and r²SCAN"}, "range_of_λ_among_the_hybrids_as_percent_of_its_mean": 6}, "atoms_in_HSE06": {"orbital_that_takes_the_carrier": "By Löwdin's projections at x = 0.5 and one k-point, which can make like atoms differ, it has 94% on Co1 (mostly d), and 0% on the half of the atoms that is furthest from the defect.", "bonds_and_near_distances_that_change_most_Å_from_0_to_-1": ["O6–Co1 2.125 → 2.213", "O5–Co1 2.125 → 2.212", "O1–Co1 2.125 → 2.212", "O2–Co1 2.125 → 2.212", "O4–Co1 2.125 → 2.212", "O3–Co1 2.125 → 2.212"], "columns": "atom | place at x = 0, in Å from the defect's middle | move to x = 1, in Å | moments at x = 0 and 1, in μB | Bader charges likewise", "nearest_atoms": ["Co1 | 0.00 0.00 0.00 | 0.00 0.00 0.00 | 2.67 1.87 | 1.32 0.68", "O1 | 2.12 0.00 0.00 | 0.09 0.00 0.00 | 0.05 0.02 | -1.67 -1.70", "O2 | 0.00 0.00 2.12 | 0.00 0.00 0.09 | 0.05 0.02 | -1.67 -1.70", "O3 | 0.00 0.00 -2.12 | 0.00 0.00 -0.09 | 0.05 0.02 | -1.67 -1.70", "O4 | -2.12 0.00 0.00 | -0.09 0.00 0.00 | 0.05 0.02 | -1.67 -1.70", "O5 | 0.00 2.12 0.00 | 0.00 0.09 0.00 | 0.05 0.02 | -1.67 -1.70", "O6 | 0.00 -2.12 0.00 | 0.00 -0.09 0.00 | 0.05 0.02 | -1.67 -1.70"]}, "curves_in_HSE06": {"columns": "x | Q in u½Å | the cell's energy in eV above its own minimum, of Co_Mg(0) | of Co_Mg(-1). Brackets mark a point that the curve leaves out, as one charge's electrons are changing their state there or before it, and a dash one that wasn't obtained.", "points": ["-1.76 | -2.00 | 2.604 | –", "-1.30 | -1.48 | 1.404 | (3.389)", "-0.86 | -0.97 | 0.603 | 2.689", "-0.42 | -0.47 | 0.142 | 1.576", "0.00 | 0.00 | 0.000 | 0.788", "0.25 | 0.28 | 0.051 | 0.444", "0.50 | 0.57 | 0.201 | 0.198", "0.75 | 0.85 | 0.451 | 0.050", "1.00 | 1.14 | 0.800 | 0.000", "1.42 | 1.62 | 1.606 | 0.141", "1.87 | 2.13 | 2.763 | 0.601", "2.32 | 2.64 | 4.255 | 1.402", "2.80 | 3.18 | 6.153 | 2.603"]}, "host_crystal": {"primitive_cell_Å": ["2.1019 -2.1019 0.0000", "-2.1019 0.0000 -2.1019", "2.1019 2.1019 0.0000"], "supercell_matrix": [[1, 4, 5], [-1, -2, 3], [3, -2, -1]], "nearest_image_Å": 12.6, "means_over_directions_in_r²SCAN": {"optical_permittivity": 3.01, "static_permittivity": 9.8, "mean_longitudinal_optical_phonon_meV": 89}, "masses_of_one_band_and_valley_in_HSE06": {"electron": {"density_of_states": 0.36, "harmonic_mean": 0.36}, "hole": {"density_of_states": 2.3, "harmonic_mean": 0.86}}}, "run_times": ["HSE06 relaxation and search for lower electronic states in our DFT code, 3 runs (160 atoms): 27 to 49 s each on one H100.", "HSE06 in our DFT code: both charges' relaxations, the points of both curves, and the searches for lower electronic states (160 atoms): 246 s on one H100.", "HSE06 relaxation of the perfect supercell, and band edges in the primitive cell, in our DFT code (160 atoms): 14 s on one H200.", "HSE06 electron–phonon couplings with the band edges in our DFT code (160 atoms): 160 s on one H100.", "DD-r²SCAN in our DFT code: both charges' relaxations, the points of both curves, and the searches for lower electronic states (160 atoms): 351 s on one H100.", "DD-r²SCAN relaxation of the perfect supercell, and band edges in the primitive cell, in our DFT code (160 atoms): 20 s on one H200.", "HISS in our DFT code: both charges' relaxations, the points of both curves, and the searches for lower electronic states (160 atoms): 298 s on one H100.", "HISS relaxation of the perfect supercell, and band edges in the primitive cell, in our DFT code (160 atoms): 35 s on one H200.", "r²SCAN in our DFT code: both charges' relaxations, the points of both curves, and the searches for lower electronic states (160 atoms): 1,439 s on 32 vCPUs (AMD EPYC 9755).", "r²SCAN relaxation of the perfect supercell, and band edges in the primitive cell, in our DFT code (160 atoms): 13 s on 32 vCPUs (AMD EPYC)."]}